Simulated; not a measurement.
{"material": "amorphous Al₇₁Si₂₂Hf₇ oxynitride with 39% N", "family": "amorphous high-κ oxides", "design": {"base": "Al", "second": "Hf", "second_percent": 7, "third": "Si", "third_percent": 22, "fourth": null, "fourth_percent": 0, "nitrogen": 39}, "nominal_atomic_percent": {"Al": 29.87, "Hf": 2.95, "N": 22.59, "O": 35.33, "Si": 9.26}, "method": "The learned potential PET-MAD-S 1.6 cooled 6 melts of about 101 atoms (starting temperature 4000 to 4300 K) at 89 to 94 K/ps, with its pressure corrected to DFT's, to 45% of their starting temperature, and then to 300 K in a few ps. r²SCAN+rVV10 then relaxed each glass's atoms and volume at 0 K. Springs kept the hot anions from pairing. So fast a quench leaves more disorder than a real glass has, and the composition may really crystallise or unmix. VASP then calculated the cells in r²SCAN+rVV10 at one k-point, without spin. A cell counts as relaxed if no force is over 0.15 eV/Å. A learned potential proposes how the ions follow a strain or a field, and directions in which it slides are pinned. That can leave one cell's modulus a fifth too high. The moduli are Voigt's averages, an upper bound. Neighbours are counted within 1.32 times the cation's usual distance to its three nearest anions, and their means are over the cations. The mean bond length averages each kind of bond's median. The formation energy is from the elements' crystals and molecules, whose runs had their own cutoff and k-meshes, with no correction. The electrons' responses are plain r²SCAN's. The spectrum is of independent electrons on a finer mesh, with the empty bands raised by HSE06's shift. Tauc's line is fitted where α is 30,000 to 200,000 per cm, and no gap is given where it ends well below the cells' lowest transitions. The index is at 633 nm, from ε∞ in a finite field, with that spectrum's dispersion.", "check_against_measurements": {"summary": "Against measurements on dense films and bulk glasses of oxides and oxynitrides, this method's mean error, and its root-mean-square error in a change, were: density 1% low and 5% (45 cases); Young's modulus 18% low and 21% (29 cases); index 1% high and 3% (34 cases); dielectric constant κ 3% low and 37% (76 cases); Tauc gap 13% low and 23% (31 cases, and 1 with no value). Over amorphous materials of all sorts, they were 1% high and 2% for 50 bond lengths, and 1% high and 13% for 53 coordination numbers. No formation energy or thermal conductivity was compared.", "properties": {"density": {"bar": "met", "least_change_taken_as_resolved": "12%"}, "Young's modulus": {"bar": "missed, with an error in a change of 21% (23% among films), against a bar of 11% and 64% for predicting no change", "least_change_taken_as_resolved": "26%"}, "refractive index": {"bar": "missed, with an error in a change of 4.1% among films, against a bar of 3.5% and 19% for predicting no change", "least_change_taken_as_resolved": "7%"}, "dielectric constant κ": {"bar": "missed, with an error in a change of 37% (45% among films), against a bar of 15% and 90% for predicting no change", "least_change_taken_as_resolved": "57%"}, "Tauc gap": {"bar": "missed, with an error in a change of 23%, against a bar of 9% and 39% for predicting no change", "least_change_taken_as_resolved": "26%"}, "mean bond length": {"bar": "missed, with an error in a change of 2.7% among films, against a bar of 2% and 22% for predicting no change", "least_change_taken_as_resolved": "4%"}, "mean coordination number": {"bar": "missed, with an error in a change of 13% (15% among films), against a bar of 10% and 69% for predicting no change", "least_change_taken_as_resolved": "17%"}}}, "density_g_per_cm3": {"mean": 3.691, "standard_error": 0.032, "cells": 6}, "youngs_modulus_gpa": {"mean": 173.188, "standard_error": 4.903, "cells": 6}, "refractive_index": {"mean": 1.875, "standard_error": 0.007, "cells": 4}, "static_dielectric_constant": {"mean": 10.662, "standard_error": 0.509, "cells": 4}, "tauc_gap_ev": {"mean": 4.548, "standard_error": 0.039, "cells": 4}, "mean_coordination": {"mean": 4.396, "standard_error": 0.041, "cells": 6}, "mean_bond_length_angstrom": {"mean": 1.836, "standard_error": 0.004, "cells": 6}, "formation_energy_ev_per_atom": {"mean": -2.395, "standard_error": 0.01, "cells": 6}, "reuss_lower_bound_on_youngs_modulus_gpa": 163.879, "neighbours": {"Al": {"N": {"number": 1.746, "median_distance_angstrom": 1.879}, "O": {"number": 2.597, "median_distance_angstrom": 1.809}}, "Hf": {"N": {"number": 3.167, "median_distance_angstrom": 2.164}, "O": {"number": 2.833, "median_distance_angstrom": 2.12}}, "N": {"Al": {"number": 2.307, "median_distance_angstrom": 1.879}, "Hf": {"number": 0.416, "median_distance_angstrom": 2.164}, "Si": {"number": 0.883, "median_distance_angstrom": 1.714}}, "O": {"Al": {"number": 2.196, "median_distance_angstrom": 1.809}, "Hf": {"number": 0.238, "median_distance_angstrom": 2.12}, "Si": {"number": 0.495, "median_distance_angstrom": 1.658}}, "Si": {"N": {"number": 2.161, "median_distance_angstrom": 1.714}, "O": {"number": 1.893, "median_distance_angstrom": 1.658}}}, "spectrum": {"note": "Near and below the gap it includes the defect states that so fast a quench leaves.", "photon_energy_ev": [3.5, 4.0, 4.5, 5.0, 5.5, 6.0, 6.5, 7.0, 7.5], "epsilon_2": [0.0, 0.002, 0.032, 0.149, 0.339, 0.819, 1.237, 1.515, 1.952]}, "notes_on_the_results": {"remarks": ["HSE06's highest filled and lowest empty levels at Γ, which may be a defect's, lie 4.10, 4.07, 4.77, 4.26 eV apart in the cells. It puts the six levels on each side of the gap 0.97 eV further apart, on average, than r²SCAN does.", "Tauc's line is fitted to the cells' mean r²SCAN spectrum of independent electrons, raised by that much, where α is 30,000 to 200,000 cm⁻¹. α first reaches 10,000 cm⁻¹ at 4.80 eV and 100,000 cm⁻¹ at 5.90 eV.", "The cells' own indices are 1.866, 1.864, 1.875, 1.893, and those cells' mean density is 3.704 g/cm³."]}, "run_times": ["melt and quench on the learned potential PET-MAD-S 1.6 (with VASP's single points, to correct its pressure), 6 runs (100 to 102 atoms): 3,329 to 5,841 s each on 4 vCPUs (AMD EPYC, Intel Xeon).", "r²SCAN+rVV10 relaxation in VASP, 6 runs (100 to 102 atoms): 248 to 385 s each on 16 vCPUs (AMD EPYC).", "r²SCAN response to a field in VASP, 4 runs (100 to 102 atoms): 896 to 1,325 s each on 16 vCPUs (AMD EPYC, Intel Xeon).", "r²SCAN+rVV10 force constants in VASP, 4 runs (100 to 102 atoms): 376 to 1,277 s each on 16 vCPUs (AMD EPYC, Intel Xeon).", "r²SCAN+rVV10 elastic constants in VASP, 6 runs (100 to 102 atoms): 632 to 991 s each on 16 vCPUs (AMD EPYC, Intel Xeon).", "HSE06 levels in VASP, 4 runs (100 to 102 atoms): 104 to 133 s each on 16 vCPUs (AMD EPYC).", "r²SCAN optical spectrum in VASP, 4 runs (100 to 102 atoms): 298 to 674 s each on 16 vCPUs (AMD EPYC)."]}